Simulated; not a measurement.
{"formula": "Ga3BN4", "space_group": "Cm", "property": "Raman spectrum", "method": {"name": "harmonic modes at Γ, from force constants, Born charges and Raman tensors by perturbation theory in r²SCAN, with Placzek's formula for a powder's areas at 532 nm and 300 K, off resonance", "program": "The DFT code, with our own scripts for the modes, their symmetries and their areas", "known_error": "In our tests on 40 insulators, half of 110 measured Raman lines were met within 1.4%, and nine in ten within 7%; none of those crystals had an imaginary mode at Γ."}, "notes": ["Strongest means of largest area. Widths aren't calculated, and a narrow line may stand taller.", "A mode whose frequency is imaginary or zero has no Raman strength.", "Only a few kinds of bond are examined in naming a mode's motion, so it may also stretch others.", "A negative frequency is an imaginary one.", "Wavevectors q are in the reciprocal axes of the conventional cell.", "The remaining notes are on the crystal's structure and ground state.", "The gap in r²SCAN is typically 20 to 30% too narrow, by our tests."], "caution": "Some of these results are doubtful; see the notes after them.", "values": {"lines_allowed_by_symmetry": 21, "strongest_line_cm-1": null, "strongest_line_percent_of_area": null, "strongest_line_efficiency_1e-9_per_cm_per_sr": null, "total_efficiency_1e-9_per_cm_per_sr": null, "lines": [{"frequency_cm-1": -175, "symmetry": "A″", "area_percent_of_strongest": null, "kinetic_energy_and_motion": "N 52%, B 41%; stretches B–N"}, {"frequency_cm-1": 151, "symmetry": "A″", "area_percent_of_strongest": null, "kinetic_energy_and_motion": "Ga 88%"}, {"frequency_cm-1": 158, "symmetry": "A′", "area_percent_of_strongest": null, "kinetic_energy_and_motion": "Ga 91%"}, {"frequency_cm-1": 194, "symmetry": "A″", "area_percent_of_strongest": null, "kinetic_energy_and_motion": "Ga 84%"}, {"frequency_cm-1": 205, "symmetry": "A′", "area_percent_of_strongest": null, "kinetic_energy_and_motion": "Ga 84%"}, {"frequency_cm-1": 233, "symmetry": "A′", "area_percent_of_strongest": null, "kinetic_energy_and_motion": "Ga 84%"}, {"frequency_cm-1": 363, "symmetry": "A″", "area_percent_of_strongest": null, "kinetic_energy_and_motion": "N 41%, B 41%, Ga 18%"}, {"frequency_cm-1": 372, "symmetry": "A′", "area_percent_of_strongest": null, "kinetic_energy_and_motion": "Ga 98%"}, {"frequency_cm-1": 468, "symmetry": "A′", "area_percent_of_strongest": null, "kinetic_energy_and_motion": "N 62%, Ga 29%"}, {"frequency_cm-1": 483, "symmetry": "A′", "area_percent_of_strongest": null, "kinetic_energy_and_motion": "N 59%, Ga 29%"}, {"frequency_cm-1": 592, "symmetry": "A′", "area_percent_of_strongest": null, "kinetic_energy_and_motion": "N 88%"}, {"frequency_cm-1": 602, "symmetry": "A″", "area_percent_of_strongest": null, "kinetic_energy_and_motion": "N 91%"}, {"frequency_cm-1": 638, "symmetry": "A′", "area_percent_of_strongest": null, "kinetic_energy_and_motion": "N 91%"}, {"frequency_cm-1": 652, "symmetry": "A″", "area_percent_of_strongest": null, "kinetic_energy_and_motion": "N 82%"}, {"frequency_cm-1": 658, "symmetry": "A′", "area_percent_of_strongest": null, "kinetic_energy_and_motion": "N 92%"}, {"frequency_cm-1": 698, "symmetry": "A″", "area_percent_of_strongest": null, "kinetic_energy_and_motion": "N 88%"}, {"frequency_cm-1": 726, "symmetry": "A′", "area_percent_of_strongest": null, "kinetic_energy_and_motion": "N 79%, B 18%"}, {"frequency_cm-1": 767, "symmetry": "A′", "area_percent_of_strongest": null, "kinetic_energy_and_motion": "N 80%, B 16%"}, {"frequency_cm-1": 775, "symmetry": "A′", "area_percent_of_strongest": null, "kinetic_energy_and_motion": "N 88%"}, {"frequency_cm-1": 808, "symmetry": "A′", "area_percent_of_strongest": null, "kinetic_energy_and_motion": "B 50%, N 49%; stretches B–N"}, {"frequency_cm-1": 825, "symmetry": "A′", "area_percent_of_strongest": null, "kinetic_energy_and_motion": "B 62%, N 38%; stretches B–N"}], "optical_modes_by_where_symmetry_allows_them": {"Raman and infrared": "14A′ + 7A″"}, "mean_electronic_permittivity": 5.39}, "structure": {"cell": {"a": 11.122, "b": 3.045, "c": 5.264, "beta": 117}, "sites": [["Ga", "2a", 0, 0, 0], ["Ga", "2a", 0.2404, 0, 0.5795], ["Ga", "2a", 0.4822, 0, 0.4809], ["B", "2a", 0.7351, 0, 0.0501], ["N", "2a", 0.0517, 0, 0.3894], ["N", "2a", 0.2871, 0, 0.256], ["N", "2a", 0.5748, 0, 0.8993], ["N", "2a", 0.8011, 0, 0.8373]], "relaxed_in": "r²SCAN", "starting_structure": "an ordered model of a disordered alloy, made by putting other elements into a structure from the Materials Project or the Crystallography Open Database and relaxing it with the learned potential PET-OMat"}, "ground_state": {"method": "r²SCAN", "program": "dft", "energy_above_hull_meV_per_atom": 271, "magnetic_order": "none"}, "notes_on_the_results": {"notes": ["By the unsettled areas, the line of largest area above 50 cm⁻¹, at 726 cm⁻¹ and of symmetry A′, has an efficiency of 120 × 10⁻⁹ per cm and steradian, and 18% of the area of all the transverse lines above 50 cm⁻¹. Together, they have 651 × 10⁻⁹ per cm and steradian.", "The line at 775 cm⁻¹ is 82% as strong as the strongest, so a small error could make them change places.", "No strongest line or area counts as a value, since the structure is unstable as calculated.", "In the vibration at 726 cm⁻¹, with the largest move of an atom taken as 0.1 Å, the first-order changes of length include +0.02 to +0.10 Å for B–N (1.59 to 1.80 Å long, and changing most at 1.80) and −0.08 to +0.09 Å for Ga–N (1.86 to 1.99 Å long, and changing most at 1.86).", "With a least direct gap of only 2.77 eV in r²SCAN, the Raman strengths are rough, and in our test a gap of 1.2 eV gave ZnO the wrong strongest line. They grow fast as a gap narrows, so any error in the gap shows in them, and a laser of 2.33 eV that is near the real gap, or above it, gives other strengths, by resonance.", "An imaginary frequency means that in r²SCAN the crystal would distort along that vibration. Moving the atoms along the vibration at 175i cm⁻¹ would lower the space group to P1.", "Polar modes are given at their transverse frequencies, with only the Raman area that is scattered within about 15 cm⁻¹ of those. Their longitudinal and oblique waves scatter at other frequencies, up to 954 cm⁻¹, and are left out of the lines, the total and the shares.", "Its harmonic spectrum, by frozen waves, has a mode of 214i cm⁻¹ at q = (0, 0, 1/2), so the crystal may distort at 0 K, and all of this is for the undistorted structure.", "The remaining notes are on the crystal's structure and ground state.", "Another structure of this formula, one from the Materials Project in space group P-43m, lies 45 meV per atom below the crystal."]}, "run_times": {"this_property": ["r²SCAN DFPT Γ-point phonons, permittivity and Born charges with their ground state (8 atoms, 200 k-points, further k-points of its own for the field's response): 26 s on 16 vCPUs (Intel Xeon).", "r²SCAN DFPT Raman tensors and χ⁽²⁾ with their ground state (8 atoms, 320 k-points, 1,008-point k-mesh for the density and further k-points of its own for the field's response): 67 s on 16 vCPUs (AMD EPYC).", "Together these used 25 vCPU-minutes."]}}